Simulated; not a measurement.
{"formula": "Er3Rh3Ga8", "space_group": "Immm", "property": "Bader charges", "method": {"name": "r²SCAN, with Bader's analysis of the density", "program": "our DFT code", "known_error": "In our tests on ten compounds of lanthanides with 4f in the core, our DFT code's charge on the lanthanide was 0.03 to 0.08 e higher than VASP's, and no other element's differed by more."}, "notes": ["Sites are numbered by element in the order of the structure's list, and are given only where an element's atoms differ by 0.05 e or more.", "A Bader charge is not an oxidation state: in a salt it's usually smaller, and in an alloy it also counts how the atoms share the space.", "Our own script averages the atoms' charges, and gives any maximum of the density on a bond between two like atoms of a non-metal or metalloid to those atoms.", "Electrons between the atoms, as in an electride, count as an atom's unless the density has a maximum there.", "The remaining notes are on the crystal's structure and ground state.", "Er is calculated as trivalent, with its 4f electrons held in the core, so their moment and levels are left out. Its PAW file is pslibrary's, regenerated with an added f projector that was set by agreement with VASP."], "values": {"mean_charges_e": {"Er": 1.61, "Rh": -0.98, "Ga": -0.24}, "charges_of_unlike_sites_e": {"Rh1": -0.88, "Rh2": -1.03, "Ga1": -0.08, "Ga2": -0.39}, "mean_basin_volumes_Å3": {"Er": 15.9, "Rh": 19.3, "Ga": 17.5}}, "structure": {"cell": {"a": 4.141, "b": 9.682, "c": 12.225}, "sites": [["Er", "2a", 0, 0, 0], ["Er", "4i", 0, 0, 0.3313], ["Rh", "2d", 0.5, 0, 0.5], ["Rh", "4h", 0, 0.223, 0.5], ["Ga", "8l", 0, 0.2826, 0.1229], ["Ga", "8l", 0, 0.3701, 0.3293]], "relaxed_in": "r²SCAN", "starting_structure": "a calculated one from the Materials Project"}, "ground_state": {"method": "r²SCAN", "program": "our DFT code", "energy_above_hull_meV_per_atom": 39, "magnetic_order_without_4f_moments": "none"}, "run_times": {"this_property": ["Our DFT code, r²SCAN single point with Bader charges (14 atoms, 375 k-points): 24 s on 16 vCPUs (AMD EPYC)."]}}